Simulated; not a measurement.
{"formula": "Ag2ZnSnS4", "space_group": "I-42m", "property": "refractive index and optical absorption", "method": {"name": "r²SCAN by independent particles, moved to HSE06's gap, without excitons, local fields, phonons or spin–orbit coupling", "program": "dft", "known_error": "In our tests on 54 crystals with direct gaps over 1.2 eV, it missed the refractive index measured below the gap by 3% on average, while Abbe numbers were about a quarter too high, and absorption near the edge was often only half the measured."}, "notes": ["The onsets share the error of HSE06's gap. In our tests on 80 compounds of Cu or Ag, HSE06 missed the measured gap by 0.35 eV on average, and was usually too narrow.", "The remaining notes are on the crystal's structure and ground state.", "A real form can lie above another if it is made at high pressure or temperature. DFT can also misrank two forms, as r²SCAN puts rutile above anatase, and hcp Co above bcc.", "r²SCAN puts Cu's and Ag's filled d levels too high, so such a compound's gap is typically 0.6 to 1.1 eV too narrow, and can close."], "caution": "Some of these results are doubtful; see the notes after them.", "structure": {"cell": {"a": 5.48, "c": 12.211}, "sites": [["Ag", "4d", 0, 0.5, 0.25], ["Zn", "2a", 0, 0, 0], ["Sn", "2b", 0, 0, 0.5], ["S", "8i", 0.2443, 0.2443, 0.1145]], "relaxed_in": "r²SCAN", "starting_structure": "a calculated one from the Materials Project"}, "values": {"refractive_index_at_long_wavelengths": 2.52, "electronic_permittivity": 6.35, "refractive_index_at_589_nm": 2.7, "refractive_index_at_589_nm_by_polarisation": {"across c": 2.58, "along c": 2.95}, "birefringence_at_long_wavelengths": 0.082, "birefringence_at_589_nm": 0.371, "abbe_number": null, "onset_of_direct_absorption_at_1_per_μm_eV": 1.37, "onset_above_band_gap_eV": 0.02, "onset_of_direct_absorption_at_10_per_μm_eV": 2.54, "direct_absorption_at_589_nm_per_μm": 5.5, "efficiency_of_an_ideal_solar_cell_0.5_μm_thick_by_direct_absorption_percent": 31.9}, "ground_state": {"method": "r²SCAN", "program": "dft", "energy_above_hull_meV_per_atom": 20, "magnetic_order": "none"}, "notes_on_the_results": {"notes": ["Every transition is moved up by 0.67 eV, which makes the least direct gap 1.35 eV, as in HSE06. That is also its band gap.", "The transition across r²SCAN's least direct gap, at Γ, is allowed: its Kane energy 2|p|²/m is 2.7 eV, as a mean over polarisations (4.1 across c and 0.00 along c). That is summed over the 2 transitions within about 0.03 eV of the lowest.", "Some polarisation reaches 1 per μm at 1.35 eV, and at 1.81 eV all of them do, a spread of 0.46 eV. By axis, it is first reached at 1.35 eV across c and 1.81 eV along c.", "Up to 8 eV, the mean ε₂, smoothed, has peaks of 2.3 at 2.7 eV, 2.7 at 3.3 eV, 7.8 at 5.7 eV and 8.4 at 7.1 eV.", "Light of 589 nm lies above the direct gap, so the index there is the real part of a complex one, which we haven't tested and which can change fast with the wavelength. The mean index rises by 0.0645 from 656 to 486 nm, for an Abbe number of 26.4, which doesn't count, since the crystal absorbs at or near those wavelengths.", "Sunlight (AM1.5G) offers 34.8 mA/cm² above the band gap of 1.35 eV, of which a film 500 nm thick on a mirror, with no reflection at its front, absorbs 33.1. With only the radiative loss of a perfect absorber with that gap, a film's efficiency would be 31.9%.", "The remaining notes are on the crystal's structure and ground state.", "The crystal lies 20 meV per atom above another structure of this formula, one from Alexandria in space group I-4."]}, "run_times": {"this_property": ["HSE06 single point with band energies (8 atoms, 75 k-points, bands at 1 k-point): 45 s on 16 vCPUs (Intel Xeon).", "r²SCAN single point with independent-particle optics, 2 runs (8 atoms, 200 k-points): 12 s (1 k-point for the optics, 13 empty bands) and 2.6 min (35 empty bands) on 4 vCPUs (AMD EPYC).", "Together these used 23 vCPU-minutes."]}}